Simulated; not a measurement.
{"fragment": "SiH2Cl", "formula": "SiH2Cl", "covered_by": "PF3*, 2 in the cell, or 1.8 a nm²", "face": "CoSi₂(111)", "about": "Part of a network of reactions for the thermal atomic layer deposition of CoSi2 on itself. The slab was cut from the crystal at rev-vdW-DF2's lattice (a = 5.349 Å), and is 10.7 Å thick, with its lowest 50% of atoms held and Si outermost. In rev-vdW-DF2 it had the lowest surface energy of 18 endings of 9 low-index faces that aren't polar, each in its smallest cell, at chemical potentials midway between those of the film's equilibria with its two neighbouring solids. In rev-vdW-DF2's tests of this slab with Cl, CO and an adatom, a finer k-mesh than the energies' moved an energy of adsorption by up to 0.02 eV (1.6%), a wider cell (where the site was the same) by 0.01 eV (1.2%), and more held layers by 0.09 eV (7.5%), where the percentages are of those energies' mean size.", "method": "Plane-wave PAW DFT in our DFT code. rev-vdW-DF2 made the structures and vibrations, from starts that learned potentials proposed, and r²SCAN+rVV10, optB88-vdW and RPBE are single points on those structures. optB88-vdW is close kin to rev-vdW-DF2, so their agreement shows little. RPBE has no dispersion, so it binds large fragments too weakly, to the slab and to each other. A star marks what is adsorbed. Energies are electronic, with no zero-point energy unless they say so. PET-MAD ran with D3 dispersion. The slab is Co36Si72, with its lowest 54 atoms held, in a cell of 1.12 nm² by 27.5 Å, with a dipole correction. Its k-mesh is 2×2 shifted for structures and 3×3 shifted for energies, which are extrapolated from a Gaussian smearing of 0.2 eV. Each energy had a search for lower electronic states. rev-vdW-DF2's also tested for a magnet, and the other methods have spin only where it found one. In a bond or a structure the slab's atoms are marked (s) and the layer's (l), and z is from the slab's highest atom under the layer alone. Atoms count as bonded within 1.22 times the sum of their covalent radii plus 0.1 Å, and hollows of different stacking aren't told apart. Wavenumbers are with the slab held still, so by the reduced mass the stretch of a bond to one of its atoms is too low, by up to about half where that atom is much the lighter. The layer is held still too, so the stretch of a heavy atom's bond to one of its light atoms can be several times too low. The layer's copies are spectators, and whatever the equation names is added to them. Every structure has that same count, which stay whole on the slab but are arranged anew, and its energy is taken against the layer alone, as its own search arranged it, which needn't be the lowest way. What is added can squeeze the spectators into the rest of a small cell, which can cost more than on a wide face at this coverage. Only a metal atom that is added, bare or in a complex, may bond to spectators, and not if one of its ligands is their like. Any other bond to one counts as another species, and so as another step. Whether such a layer would form, or last at a process's temperature, isn't tested here.", "the_layer_alone_in_rev-vdW-DF2": {"copies_by_their_bonds": {"P to 1 Co": 2}}, "known_errors": ["Against 9 binding energies of H, O and small molecules on Ru, Rh and Ir, derived from measurements, the mean absolute error was 0.33 eV (29% of the mean size) in rev-vdW-DF2, 0.49 (43%) in r²SCAN+rVV10, 0.33 (29%) in optB88-vdW and 0.29 (25%) in RPBE. In rev-vdW-DF2, all of them were too strong. RPBE's error is mostly that of NH₃ and two alkanes, which it binds too weakly or not at all. In rev-vdW-DF2, 7 differences between them of over 0.2 eV (0.61 on average) were 25% off, and 100% had the right sign. So rev-vdW-DF2 missed our pass mark (0.2 eV and 25%, with differences under 50% off and 85% right in sign). Trends between faces are barely tested. No measured case had a halogen, a precursor or a large ligand, or was on Mo or a compound.", "That check is of clean faces. Among spectators only two values were checked, water's binding among O on Ru and CO's barrier to burning among O on Rh (with 0.44 of a layer, against the measured 0.5), and the mean absolute error was 0.18 eV (20% of the mean size) in rev-vdW-DF2, 0.33 (37%) in r²SCAN+rVV10, 0.18 (21%) in optB88-vdW and 0.27 (30%) in RPBE. These are too few for a pass.", "A lower arrangement may exist. A fragment that is no step's reactant has seldom had such a start.", "Of 161 random states and tops on covered faces, a search twice as long from another seed found one lower by over 0.1 eV for 29 (18%), by 1.12 eV at most, and only a higher one for 25. It found one for 1 of the 2 that had none.", "In 14 random cases with no spin in the narrower cells, VASP's r²SCAN+rVV10 gave the saddles' heights over their two ends within 0.008 eV of this program's on average (1.0% of their mean size), and 0.04 eV at worst."], "search": "The learned potential PET-MAD relaxed 65 starts, and then 32 changes to the lowest. Another learned potential relaxed the lowest again. DFT relaxed 5 of the proposed structures.", "reaction": "SiH4(g) + HCl(g) → SiH2Cl* + 1.5 H2(g)", "its_energy_eV": {"covered": {"rev-vdW-DF2": -1.7, "r²SCAN+rVV10": -1.89, "optB88-vdW": -1.68, "RPBE": -1.0, "range": "0.89 eV, 57% of their mean size (0.21 eV without RPBE)", "signs": "agree"}, "clean": {"rev-vdW-DF2": -1.74, "r²SCAN+rVV10": -1.89, "optB88-vdW": -1.72, "RPBE": -1.1}}, "rise_from_the_clean_face_eV": {"rev-vdW-DF2": 0.05, "r²SCAN+rVV10": 0.0, "optB88-vdW": 0.04, "RPBE": 0.09, "range": "0.09 eV, of values near zero (0.05 eV without RPBE)", "signs": "too near zero to tell"}, "in_rev-vdW-DF2": {"bonded": "Si to 1 Co and 1 Si", "bonded_on_the_clean_face": "Si to 1 Co and 1 Si", "bonds_to_the_slab_Å": {"Si1–Co(s)": [2.34], "Si1–Si(s)": [2.83]}, "own_bonds_Å": {"Si1–H2": 1.5, "Si1–H3": 1.5, "Si1–Cl4": 2.12}, "bader_charge_e": -0.03, "bader_charges_e": {"Si1": 1.99, "H2": -0.64, "H3": -0.64, "Cl4": -0.74}, "work_function_eV": {"the_layer_alone": 5.28, "with_it": 5.47}, "wavenumbers_cm-1": "32 64 102 121 259 453 461 697 777 887 2082 2089", "to_the_nearest_spectators_Å": ["Cl4–F(l) 4.25", "Cl4–F(l) 4.57"], "structure_Å": "Si1 0.00 0.00 1.83; H2 1.21 0.68 2.40; H3 -1.21 0.69 2.40; Cl4 -0.01 -1.87 2.82; Co(s) 0.00 -0.12 -0.51; Si(s) 0.00 2.12 -0.05; F(l) 1.18 -5.95 2.58; F(l) -4.49 -2.71 2.58"}, "run_times": ["a search for a fragment's layers with the learned potential PET-MAD (144 atoms): 6,274 s on 16 vCPUs (AMD EPYC).", "anneals by molecular dynamics, and relaxations with a learned potential, and not DFT (116 atoms): 152 s on one shared H100.", "relaxations with a learned potential, and not DFT, 2 runs (116 to 120 atoms): 1 to 2 s each on one shared H100.", "rev-vdW-DF2 relaxation of a slab in our DFT code, 8 runs (116 to 120 atoms): 50 to 262 s each on 16 vCPUs (AMD EPYC, Intel Xeon).", "rev-vdW-DF2 single point on a slab in our DFT code, with a search for lower electronic states, 3 runs (116 to 120 atoms): 21 to 1,374 s each on 16 vCPUs (AMD EPYC, Intel Xeon).", "a search for a fragment's poses with the learned potential PET-MAD (112 atoms): 211 s on 16 vCPUs (AMD EPYC).", "a search for a fragment's poses among spectators with the learned potential PET-MAD (120 atoms): 516 s on 16 vCPUs (AMD EPYC).", "r²SCAN+rVV10 single point on a slab in our DFT code, with a search for lower electronic states, 2 runs (116 to 120 atoms): 190 to 209 s each on 16 vCPUs (AMD EPYC).", "optB88-vdW single point on a slab in our DFT code, with a search for lower electronic states, 2 runs (116 to 120 atoms): 88 to 100 s each on 16 vCPUs (AMD EPYC, Intel Xeon).", "RPBE single point on a slab in our DFT code, with a search for lower electronic states, 2 runs (116 to 120 atoms): 58 to 63 s each on 16 vCPUs (AMD EPYC, Intel Xeon).", "rev-vdW-DF2 force constants of an adsorbate by finite differences in our DFT code (120 atoms): 565 s on 16 vCPUs (Intel Xeon)."]}